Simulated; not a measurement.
{"formula": "Y2NiIrGa4", "space_group": "Amm2", "property": "electric field gradients and quadrupole couplings", "method": {"name": "r²SCAN", "program": "our DFT code", "known_error": "These runs use's own PAW data, which differ from the ground state's."}, "notes": ["The gradients are for atoms at rest. Vzz is the tensor's principal value of largest size. A coupling is the size of eQVzz/h, for the isotope's tabulated quadrupole moment Q (Stone, IAEA, INDC(NDS)-0833, 2021). A site's number counts its element's sites in the structure's order.", "Spin–orbit coupling is left out, which can move the gradients at and beside Ir. In our tests it moved some heavy elements' by next to nothing, and Bi's in Bi₂Se₃ by over half.", "At Y1, Y2, Ni, Ga1 and Ga2, a coarser mesh of k-points may change the gradient by up to a quarter, or by 0.04 × 10²¹ V/m² where it is small."], "values": {"sites": {"Y1": {"Vzz_1e21_V_per_m2": 5.1, "asymmetry": 0.67}, "Y2": {"Vzz_1e21_V_per_m2": -9.11, "asymmetry": 0.61}, "Ni": {"Vzz_1e21_V_per_m2": 3.15, "asymmetry": 0.3, "isotope": "61Ni", "quadrupole_coupling_size_MHz": 12.3, "highest_NQR_line_MHz": 6.25}, "Ir": {"Vzz_1e21_V_per_m2": 7.63, "asymmetry": 0.11, "Vzz_axis": "along a", "isotope": "191Ir", "quadrupole_coupling_size_MHz": 151, "highest_NQR_line_MHz": 75.4}, "Ga1": {"Vzz_1e21_V_per_m2": 6.17, "asymmetry": 0.44, "isotope": "69Ga", "quadrupole_coupling_size_MHz": 25.5, "highest_NQR_line_MHz": 13.2}, "Ga2": {"Vzz_1e21_V_per_m2": 7.24, "asymmetry": 0.2, "isotope": "69Ga", "quadrupole_coupling_size_MHz": 29.9, "highest_NQR_line_MHz": 15.1}}}, "structure": {"cell": {"a": 6.728, "b": 4.15, "c": 10.185}, "sites": [["Y", "2a", 0, 0, 0], ["Y", "2b", 0.5, 0, 0.1467], ["Ni", "2a", 0, 0, 0.2823], ["Ir", "2b", 0.5, 0, 0.862], ["Ga", "4c", 0.1877, 0, 0.7152], ["Ga", "4c", 0.2961, 0, 0.4273]], "relaxed_in": "r²SCAN", "starting_structure": "a calculated one from the Open Quantum Materials Database"}, "ground_state": {"method": "r²SCAN", "program": "our DFT code", "energy_above_hull_meV_per_atom": 15, "magnetic_order": "none"}, "notes_on_the_results": {"notes": ["By Löwdin's projections in our DFT code, Ir's d orbitals hold 8.10 electrons, and dxy + dx²−y² − (dxz + dyz)/2 − dz² is +0.10, with z along the axis of Vzz. These counts move charge from anions to cations, so they compare only between sites with like neighbours, and to about 0.03 electron. A positive imbalance makes Vzz more positive, but uneven p orbitals, which aren't counted, often outweigh it.", "The gradient at Ir is less sure than the known error says.", "The gradient at Ni is less sure than the known error says. In our repeats of gradients over 0.3 × 10²¹ V/m² that passed our other checks, our DFT code's and VASP's sizes differed by over a quarter at 17 of 48 sites of Ni, against 4% of the sites of most other elements."]}, "run_times": {"this_property": ["Our DFT code, r²SCAN single point with electric field gradients (8 atoms, 2,880 k-points): 3.0 min on 4 vCPUs (Intel Xeon).", "Our DFT code, r²SCAN single point with electric field gradients on a coarser k-mesh as a check (8 atoms, 1,344 k-points): 85 s on 4 vCPUs (Intel Xeon).", "Our DFT code, r²SCAN single point (8 atoms, 600 k-points): 53 s on 4 vCPUs (AMD EPYC).", "Together these used 21 vCPU-minutes."]}}